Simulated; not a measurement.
{"formula": "Ba2Mg4Ga3Al", "space_group": "P-4m2", "property": "optical response and colour of a metal", "method": {"name": "r²SCAN", "program": "dft", "known_error": "In our tests on 21 metals, its reflectance near 633 nm missed the measured one by 4 percentage points in the median, but by 19 to 28 in copper, TiN and AuAl₂, and in an earlier test by 38 in VN."}, "notes": ["The spectrum is that of independent particles, without local fields or spin–orbit coupling. The free electrons' damping isn't calculated, but taken as 0.1 eV. The transitions between bands are smeared by 0.1 eV, and their lifetimes, which would smooth peaks and dips, are left out.", "A reflectance is a flat surface's at normal incidence, and the colour is that of its mirror reflection in daylight. They and ε are means over polarisations. The film is free-standing and has that mean ε, and the sunlight is AM1.5G. The sphere is far smaller than the wavelength, and a value for a range is a mean over photon energy. The dip is the lowest clear local minimum from 390 to 750 nm, and its place is only rough.", "The lowest plasmon is taken as the first energy at which ε₁ rises through zero with an ε₂ under 2, or under 5 if that zero is sharp. The strongest peak of energy loss can lie far higher. Over 8 eV ε₁ often grazes zero, so the plasmon can be many eV wide, and another zero could have counted. Its energy hasn't been tested against measurement."], "structure": {"cell": {"a": 4.729, "c": 11.781}, "sites": [["Ba", "2g", 0, 0.5, 0.2501], ["Mg", "1a", 0, 0, 0], ["Mg", "1b", 0.5, 0.5, 0], ["Mg", "2g", 0, 0.5, 0.6327], ["Ga", "1c", 0.5, 0.5, 0.5], ["Ga", "2g", 0, 0.5, 0.8695], ["Al", "1d", 0, 0, 0.5]], "relaxed_in": "r²SCAN", "starting_structure": "a calculated one from the Alexandria database"}, "values": {"unscreened_plasma_energy_of_free_electrons_eV": 4.37, "least_unscreened_plasma_energy_over_polarisations_eV": 3.77, "polarisation_of_plasmon_and_onset": "across c", "lowest_plasmon_eV": 10.83, "interband_onset_eV": null, "reflectance_percent": {"450 nm": 51, "550 nm": 50, "633 nm": 48, "650 nm": 47}, "permittivity_at_633_nm": {"ε1": 0.79, "ε2": 14}, "dip_in_reflectance": {"wavelength_nm": 700, "reflectance_percent": 42}, "interband_ε2": {"0.5 eV": 54, "0.75 eV": 35, "1 eV": 27, "1.25 eV": 15, "1.5 eV": 9.0, "2 eV": 14, "3 eV": 14, "5 eV": 3.6}, "colour_CIELAB": {"L*": 76, "a*": -1, "b*": -2, "C*": 2}, "sunlight_absorbed_by_an_opaque_piece_percent": 40, "daylight_through_a_10_nm_film_percent": 30, "width_of_hyperbolic_range_eV": 0.0, "absorption_of_a_small_sphere_in_water_um2_per_um3": {"400 to 700 nm": 17, "700 to 1350 nm": 9.1}, "mean_interband_ε2_from_800_to_2500_nm": 26}, "ground_state": {"method": "r²SCAN", "program": "dft", "energy_above_hull_meV_per_atom": 79, "magnetic_order": "none"}, "notes_on_the_results": {"notes": ["The free electrons' plasma energy is 4.37 eV (4.6 across c and 3.8 along c). The plasmon is given for light polarised across c, where the crystal conducts best. That polarisation's ε₁ first rises through zero at 1.78 eV, but with an ε₂ of 11 that is too damped to count as a plasmon. The lowest zero that is sharp, or has little loss, is the plasmon at 10.83 eV.", "Up to 8 eV, the mean ε₂ of the transitions between bands has a local peak of 15 at 2.2 eV. For light polarised across c, the ε₂ of the transitions between bands is already over 1 at 0.3 eV, the lowest energy that is looked at, so no onset is given. A clear window, in which it stays under 1 just above the plasmon, is looked for only where the plasmon lies under 5 eV.", "At 633 nm, by axis, ε is −0.39 + 15i across c and 3.2 + 14i along c. Depending on the polarisation, it reflects 49% across c and 45% along c, a contrast of 4 points.", "Between 0.5 and 5 eV, a small sphere of it in water absorbs with its most prominent peak at 1.65 eV, where its cross-section for each volume is 18 μm² per μm³ and ε is −4.3 + 9.4i for the polarisation that absorbs most. By 5 eV that cross-section has risen further, to 150. The sphere's plasmon needs ε₁ near −3.5 and a small ε₂.", "From 1.92 eV to 2.88 eV, ε₁ is negative for one polarisation and positive for another, and that is the widest of several such stretches. But to count as hyperbolic it has to be larger in size than ε₂ in both, and no such range is 0.05 eV wide. Within that stretch it comes nearest at 2.72 eV, where ε is −3.4 + 15i across c and 1.8 + 14i along c."]}, "run_times": {"this_property": ["r²SCAN single point with independent-particle optics (10 atoms, 256 k-points, 128-point k-mesh for the optics, 136 bands, k·p interpolation between the k-points): 81 s on 4 vCPUs (AMD EPYC)."]}}